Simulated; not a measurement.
{"film": "amorphous InGaZnO₄ (cooled at 3 K/ps)", "defect": "two H in an oxygen vacancy", "series": "Pairs of H in oxygen vacancies in amorphous InGaZnO₄ (cooled at 3 K/ps), from site to site", "method": "Plane-wave PAW DFT in our DFT code, at the one k-point (¼, ¼, ¼) and at the film's own fixed lattice. r²SCAN found the structures, with the middle of a smooth cutoff at 330 eV in the searches and then at 540 eV. HSE06, DD-PBE0 and HISS are single points at those structures, at 510 eV. DD-PBE0 has 1/ε∞ = 0.275 of exact exchange, by the film's calculated ε∞, and HISS is a double range-separated hybrid. An even number of electrons was relaxed without spin, and then tested for a lower magnetic state in r²SCAN, but in the hybrids only at saddles with a narrow gap. \"HSE06, relaxed\" is no single point, but has each structure converged again in HSE06. At each charge DFT relaxed starting structures about the site, and for a full shell that stayed there a learned potential proposed more. The lowest form at the site was taken, which needn't be the lowest in the cell. Where hops were searched, it then settled, step by step, into any lower minimum that it reaches with its electrons kept, either over less than 0.2 eV or, if that minimum is no hop away, by a way no higher than its lowest hop. Values are for the settled form unless they say otherwise. At charge 0 only forms with both H on metals were searched, and others may lie lower. At +2, which was searched less widely, the pair is H₂, or one H on metal with a hydroxyl near it. A formation energy has the Fermi level at the conduction edge, counts O from ½O₂ and H from ½H₂ at rest, and has Kumagai and Oba's correction for a charge's images. A level (q/q′) is the Fermi level at which those charges tie. Levels are counted from the same method's conduction edge in the perfect cell, with its atoms at rest, so a negative one is in the gap and a positive one in the band. That edge is at Γ, from a 2×2×2 mesh. Electrons that spread over more than a quarter of the atoms are the band's, and give no value. Atoms' shares and charges, lengths and harmonic wavenumbers are r²SCAN's. A free energy adds the ideal gas and three modes for each atom that comes or goes, and no other change in the film's vibrations or edges. To see whether the glass itself had relaxed, each full shell's form was undone, with any missing O put back in the best of up to 25 holes. A form one hop away wasn't, and may include such a gain. It's the end of one of the lowest few hops, and others may end lower. In, Ga and Zn count as bonded to O within 2.65, 2.35 and 2.5 Å, and to H within 2.45, 2.2 and 2.25. A bond to O is broken or made if it passes that by 0.15 Å on both sides. Coordinates are in Å from the O, the vacant site, the H or the middle of two H.", "film's_making": "The film is modelled by 8 cubic, periodic and stoichiometric cells of 168 atoms, with no surface and no hydrogen of their own. A learned potential cooled each from a melt, at 3 K/ps from 1,900 to 700 K, at no pressure. r²SCAN relaxed the cells to zero pressure, though a cube keeps a shear stress of about 1 GPa, and aged them: it put a vacancy (neutral, and +2) or a proton at each O, or a hydride beside each metal atom, relaxed, undid that and relaxed again, and kept any form that was over 0.04 eV lower with no O–O or metal–metal bond. A wider search can still find lower ones. A sputtered or ALD film isn't made so, and its structure may differ.", "known_errors": "At 34 sites r²SCAN's search was repeated with twice the effort and another seed. Of their 60 forms, 49 kept their energy within 0.05 eV. Seven came out lower, by up to 0.4 eV (about 30% of r²SCAN's gap), and four higher, by up to 0.75. Forms in five compositions were relaxed again in cells eight times as large, in r²SCAN at the lower cutoff and with no new search. Some bare vacancies then gave their electrons to the band, and fell by 0.4 to 1.5 eV (30% of r²SCAN's gap or more), so the small cell can hold forms that a film wouldn't. They were all three neutral ones whose filled level lay within 0.3 eV of the conduction edge, three of 13 from there to 0.7, and seven of nine at +1 within 0.6, but none of 13 deeper forms. With electrons kept at the defect, 39 levels moved by 0.05 eV (root mean square; 4% of that gap), and 81 formation energies by 0.06, but 20 others, in which more than five atoms move over 0.5 Å, by 0.18 (15%). At the same structures, 16 r²SCAN levels differed in VASP by 0.04 eV, and 40 formation energies by 0.07 (root mean squares; 3 and 5% of the gap). From each method's conduction edge, 29 levels lay on average 0.57 eV higher in r²SCAN than in the RPA with G₀W₀'s edge, and 0.40 higher in HSE06 (19 and 14% of G₀W₀'s gap). DD-PBE0's and HISS's differed from the RPA's by 2 and 5% of it (root mean squares), though their gaps are 17% wider.", "lab_check": "We found no measured thermodynamic level or formation energy of this defect in an amorphous film, so those and their trends with composition are unchecked. HSE06's gap of amorphous InGaZnO₄ is 21% under measured ones, and DD-PBE0's and HISS's are 8 to 9% over.", "cell": {"atoms": "In24 Ga24 Zn24 O96", "side_Å": 12.88, "film's_density_g/cm³": 5.88}, "site": "cell 5, site 91 (InGaZn), an O that was chosen at random, apart from its cell's others", "that_O_in_the_perfect_film": {"its_metals_(and_how_many_O_each_has)": "Ga at 1.87 Å (4 O), Zn at 2.06 Å (4 O), In at 2.12 Å (5 O)", "Bader_charge_e": -1.29, "electron's_potential_energy_over_the_mean_at_O_eV": -0.02, "atoms_within_3.5_Å_xyz": "O 0.00 0.00 0.00; Ga -1.60 -0.92 0.32; Zn 0.61 0.91 1.74; In -0.07 1.93 -0.89; O -0.63 2.39 1.16; O -0.91 -2.57 0.73; Zn 0.91 -1.91 1.93; Ga 2.10 -1.53 -1.44; O -0.02 -0.41 2.99; O 0.46 -2.07 -2.21; O -2.24 1.82 -1.07; O -2.69 -0.11 1.61; O 2.38 0.19 -2.08; O 1.77 -2.77 -0.04; O -2.98 -1.16 -0.93; Zn -2.73 1.79 0.87; O 2.20 2.54 -0.79"}, "cell's_gap_eV": {"r²SCAN": 1.35, "HSE06": 2.49, "DD-PBE0": 3.43, "HISS": 3.4, "HSE06, relaxed": 2.57}, "calculated_static_permittivity_in_the_correction": 12.8, "charges": [{"charge": "+2", "starting_structures": "31, of which 1 went to another place or bonding", "hydrogen_is": "one H on metal and a hydroxyl", "hydrogen": [{"nearest_O_Å": 2.69, "its_metals": "Ga at 1.66 Å (3 O), In at 2.04 Å (4 O)", "other_H_Å": 3.758, "Bader_charge_e": -0.45}, {"nearest_O_Å": 0.968, "next_O_Å": 2.46, "between_those_O_Å": 3.39, "nearest_O's_metals": "Zn at 1.96 Å (4 O), Zn at 2.01 Å (5 O)", "other_H_Å": 3.758, "Bader_charge_e": 0.58}], "from_the_chosen_site_Å": 2.21, "film's_change": {"furthest_move": "Zn by 1.15 Å", "move_over_0.5_Å": "1 Zn, 1 O and 1 In", "bonds_broken": "1 In–O, 1 Ga–O and 1 Zn–O", "bonds_made": "1 In–O and 1 Zn–O"}, "atoms_within_3.5_Å_xyz": "O -0.99 0.83 -0.23; In 1.69 -0.05 -0.33; H 0.68 -1.74 0.20; H -0.68 1.74 -0.20; O 1.00 0.50 1.65; Zn -1.56 0.07 1.48; O 1.24 0.68 -2.18; Ga -0.53 -2.70 0.82; Zn -2.86 0.78 -0.98; O -1.40 -1.79 2.18; Zn 2.05 -0.68 2.74", "H's_wavenumbers_cm⁻¹": [3697, 1567, 822, 758, 685, 589], "formation_energy_eV": {"r²SCAN": 2.63, "HSE06": 2.9, "DD-PBE0": 3.71, "HISS": 3.83, "HSE06, relaxed": 2.98}, "of_which_the_images'_correction_in_r²SCAN_eV": 0.39, "to_add_for_a_free_energy_eV": {"for its H, against 0.05 bar of H₂": {"100 °C": 0.73}, "note": "Those two gases can't be in equilibrium together. In H₂, water sets a far lower potential for O, which wasn't calculated."}}, {"charge": "+1", "starting_structures": "2, of which 1 gave electrons to the conduction band", "hydrogen_is": "H₂", "hydrogen": [{"nearest_O_Å": 2.523, "its_metals": "Zn at 2.21 Å (4 O)", "other_H_Å": 0.767, "Bader_charge_e": -0.05}, {"nearest_O_Å": 2.881, "other_H_Å": 0.767, "Bader_charge_e": -0.02}], "trapped_electrons": {"of_the_highest_filled_level": "In with 4 O has 31% (and gains 0.47 e)"}, "from_the_chosen_site_Å": 1.12, "film's_change": {"furthest_move": "Ga by 1.13 Å", "move_over_0.5_Å": "1 Ga, 4 O, 3 In and 1 Zn", "bonds_broken": "6 In–O and 5 Zn–O", "bonds_made": "4 In–O, 1 Ga–O and 1 Zn–O"}, "trapped_electrons'_Kohn–Sham_level_eV": {"r²SCAN": -0.27, "HSE06": -0.77, "DD-PBE0": -1.6, "HISS": -1.26, "HSE06, relaxed": -0.87}, "formation_energy_eV": {"r²SCAN": 4.1, "HSE06": 4.13, "DD-PBE0": 4.52, "HISS": 4.48, "HSE06, relaxed": 4.16}, "of_which_the_images'_correction_in_r²SCAN_eV": 0.11}, {"charge": "0", "starting_structures": "39", "hydrogen_is": "two H on metals", "hydrogen": [{"nearest_O_Å": 2.695, "its_metals": "Zn at 1.65 Å (3 O), Zn at 1.75 Å (5 O)", "other_H_Å": 2.357, "Bader_charge_e": -0.44}, {"nearest_O_Å": 2.501, "its_metals": "In at 1.73 Å (4 O)", "other_H_Å": 2.357, "Bader_charge_e": -0.37}], "from_the_chosen_site_Å": 0.49, "film's_change": {"furthest_move": "Ga by 1.15 Å", "move_over_0.5_Å": "1 Ga, 4 O and 3 In", "bonds_broken": "6 In–O and 4 Zn–O", "bonds_made": "4 In–O, 1 Ga–O and 1 Zn–O"}, "atoms_within_3.5_Å_xyz": "H 0.65 -0.26 0.95; H -0.65 0.26 -0.95; Zn 0.28 0.97 1.98; In -0.63 1.98 -0.79; Zn 0.35 -1.56 2.09; Ga 1.77 -1.50 -1.25; O 0.09 -1.88 -2.00; O -0.75 2.44 1.28; O 2.16 0.20 -1.98; O -1.44 -2.43 0.92; O 1.32 -2.75 0.15; O 1.83 2.62 -0.65; O -2.78 0.10 1.90; Ga -2.95 -1.39 0.86; O 3.40 -0.41 0.17; O -0.35 -0.14 3.45", "H's_wavenumbers_cm⁻¹": [1801, 1484, 1143, 664, 536, 479], "formation_energy_eV": {"r²SCAN": 3.57, "HSE06": 3.33, "DD-PBE0": 3.3, "HISS": 3.22, "HSE06, relaxed": 3.33}, "to_add_for_a_free_energy_eV": {"note": "Those two gases can't be in equilibrium together. In H₂, water sets a far lower potential for O, which wasn't calculated."}}], "level_(+2/0)_from_the_conduction_edge_eV": {"r²SCAN": 0.47, "HSE06": 0.22, "DD-PBE0": -0.21, "HISS": -0.3, "HSE06, relaxed": 0.18}, "stable_charge_at_the_conduction_edge,_before_any_hop": {"r²SCAN": "+2", "HSE06": "+2", "DD-PBE0": "0", "HISS": "0", "HSE06, relaxed": "+2"}, "those_methods_agree_on_it": false, "formation_energy_of_this_site's_vacancy_with_no_H,_before_any_settling_elsewhere,_by_charge_eV": {"+2": {"r²SCAN": 3.36, "HSE06": 3.59, "DD-PBE0": 4.42, "HISS": 4.54, "HSE06, relaxed": 3.66}, "0": {"r²SCAN": 3.63, "HSE06": 3.41, "DD-PBE0": 3.46, "HISS": 3.71, "HSE06, relaxed": 3.41}}, "energy_of_filling_it_from_H₂,_for_each_H,_with_electrons_at_the_conduction_edge_eV": {"from charge 0 to 0": {"r²SCAN": -0.03, "HSE06": -0.04, "DD-PBE0": -0.08, "HISS": -0.24, "HSE06, relaxed": -0.04}, "from charge +2 to 0": {"r²SCAN": 0.11, "HSE06": -0.13, "DD-PBE0": -0.56, "HISS": -0.66, "HSE06, relaxed": -0.16}}, "notes": ["At charge +1, in r²SCAN, the highest filled level lies over the conduction edge or within 0.6 eV of it, so in a larger cell the band may take its electrons."], "note_on_the_runs": "A run of rough relaxations has up to four, with the time of all and the steps of the longest.", "run_times": ["rough r²SCAN relaxations of a search, in our DFT code, 30 runs (168 to 169 atoms): 42 to 657 s each on 8 vCPUs (AMD EPYC, Intel Xeon).", "relaxations with a learned potential, and not DFT, 2 runs (169 atoms): 7 s each on one shared H100.", "r²SCAN relaxation and single point, in our DFT code, 6 runs (168 to 169 atoms): 204 to 404 s each on 8 vCPUs (AMD EPYC).", "single points in HSE06, DD-PBE0, HISS, with the search for lower states, in our DFT code, 4 runs (168 to 169 atoms): 37 to 103 s each on one H200.", "HSE06 relaxation and single point, in our DFT code, 4 runs (168 to 169 atoms): 21 to 49 s each on one H200.", "r²SCAN force constants by finite differences, in our DFT code, 3 runs (168 to 169 atoms): 184 to 672 s each on 8 vCPUs (AMD EPYC).", "the molecule O₂ in each method, in our DFT code (2 atoms): 256 s on 8 vCPUs (AMD EPYC).", "the molecule H₂ in each method, in our DFT code (2 atoms): 149 s on 8 vCPUs (AMD EPYC).", "single points in r²SCAN, HSE06, DD-PBE0, HISS, with the search for lower states, in our DFT code (168 atoms): 118 s on one H200.", "single points in HSE06, with the search for lower states, in our DFT code (168 atoms): 39 s on one H200."]}